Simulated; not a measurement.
{"formula": "SrCo3As2", "space_group": "P-1", "property": "relaxed structure and formation energy", "method": {"name": "r²SCAN", "program": "dft", "known_error": "On magnetic metals in our tests, it missed measured formation enthalpies by 0.08 eV per atom and volumes by 2% on average. Its competing phases and elements may have used any of our builds. Put on one zero, their energies agreed within 0.13 meV per atom in nine of ten, but about one magnetic run in fifty ended in another state."}, "notes": ["A learned potential took the relaxation's first steps, and DFT finished it. No distortion of lower symmetry was looked for, except any that an order of spins or orbitals brings, so the crystal may be unstable against one.", "The hull is built from a list of measured and predicted phases of these elements, in the same method. Most of those were relaxed by a learned potential and then loosely by DFT, which in a few left the potential's cell as it was.", "In our tests the cohesive energies of 22 transition metals missed by 0.4 eV per atom on average, and a compound carries its elements' errors in proportion.", "The states at the Fermi level are averaged over about 0.1 eV.", "A label such as Sr1 counts that element's sites, in the structure's order.", "Our list of phases has no other structure of this formula, so none was compared.", "r²SCAN puts the magnetic metals Cr, Fe and Co too low in energy beside many of their compounds, so one that has been made can seem unstable, most of all where that element is among its competing phases. In our tests, the formation energies of CoSb, Co₂P, Zr₂Co, HfCo₂, FeGe, FeSi and Cr₃Si lay about 0.1 to 0.2 eV per atom above measured ones, but those of Pt's alloys with Cr or Fe (CrPt₃, FePt, FePt₃ and Fe₃Pt) lay about as far below.", "r²SCAN can give a metal moments that are too large, or that the real one lacks, and can choose the wrong order."], "caution": "Some of these results are doubtful; see the notes after them.", "structure": {"cell": {"a": 7.833, "b": 7.877, "c": 8.449, "alpha": 103.02, "beta": 116.87, "gamma": 104.93}, "sites": [["Sr", "2i", 0.2227, 0.0406, 0.4384], ["Sr", "2i", 0.2336, 0.545, 0.4517], ["Co", "2i", 0.074, 0.3917, 0.9715], ["Co", "2i", 0.0944, 0.8821, 0.9732], ["Co", "2i", 0.3097, 0.6865, 0.9078], ["Co", "2i", 0.3186, 0.1726, 0.9002], ["Co", "2i", 0.4535, 0.5247, 0.1257], ["Co", "2i", 0.4663, 0.0274, 0.1276], ["As", "2i", 0.1595, 0.8416, 0.7101], ["As", "2i", 0.1785, 0.3535, 0.7349], ["As", "2i", 0.2803, 0.2376, 0.171], ["As", "2i", 0.3047, 0.7538, 0.1956]], "relaxed_in": "r²SCAN", "before_relaxation": {"source": "a calculated one from the Alexandria database", "space_group": "C2/m", "cell": {"a": 15.101, "b": 3.856, "c": 7.538, "beta": 113.94}, "sites": [["Sr", "4i", 0.1469, 0, 0.0592], ["Co", "4i", 0.0422, 0, 0.3958], ["Co", "4i", 0.3143, 0, 0.5486], ["Co", "4i", 0.4174, 0, 0.3621], ["As", "4i", 0.19, 0, 0.663], ["As", "4i", 0.4734, 0, 0.7852]]}}, "values": {"formation_energy_eV_per_atom": -0.412, "energy_above_hull_meV_per_atom": 95, "cohesive_energy_eV_per_atom": 4.03, "band_gap_eV": 0.0, "states_at_fermi_level_per_eV_per_atom": 0.43, "unenhanced_sommerfeld_coefficient_mJ_per_K2_per_mol_of_atoms": 1.02, "density_g_per_cm3": 6.67, "volume_Å3_per_atom": 17.19, "magnetic_order": "antiferromagnetic", "kind_of_order_is_decided_in_this_method": true, "net_moment_μB_per_formula_unit": 0.0, "dimensions_of_bonding": 3, "is_polar": false, "nearest_neighbours_Å": {"Co–As": 2.35, "Co–Co": 2.37, "Sr–As": 3.1}, "neighbours": {"Sr1": "7 As at 3.10 to 3.30 Å", "Sr2": "7 As at 3.15 to 3.29 Å", "Co1": "4 Co (3 at 2.37 to 2.48 and 1 at 2.89 Å) and 4 As at 2.42 to 2.61 Å", "Co2": "5 Co at 2.38 to 2.87 Å and 4 As at 2.41 to 2.52 Å [CoAs₄ tetrahedron, angles 103 to 120°]", "Co3": "3 As (1 at 2.36, 1 at 2.37 and 1 at 2.39 Å) and 7 Co at 2.37 to 2.89 Å", "Co4": "3 As (1 at 2.35, 1 at 2.36 and 1 at 2.40 Å) and 6 Co at 2.37 to 2.87 Å", "Co5": "4 As at 2.37 to 2.73 Å and 6 Co at 2.43 to 2.85 Å [CoAs₄ tetrahedron, uneven bonds, angles 92 to 121°]", "Co6": "6 Co at 2.38 to 2.64 Å and 3 As (1 at 2.39, 1 at 2.53 and 1 at 2.54 Å) [1 more As at 2.93 Å]", "As1": "4 Co (2 at 2.36, 1 at 2.39 and 1 at 2.47 Å) and 4 Sr (1 at 3.16, 2 at 3.18 and 1 at 3.20 Å)", "As2": "5 Co at 2.35 to 2.73 Å and 4 Sr (2 at 3.23, 1 at 3.29 and 1 at 3.30 Å)", "As3 and As4": "6 Co at 2.39 to 2.61 Å and 3 Sr at 3.10 to 3.29 Å"}, "shortest_distances_of_other_pairs_Å": {"Sr–Co": 3.4, "Sr–Sr": 3.93}, "lowest_mixture_of_other_formulas": [{"formula": "SrCo2As2", "space_group": "I4/mmm", "share_of_atoms": 0.833, "formation_energy_eV_per_atom": -0.608, "structure_is_from": "the Materials Project"}, {"formula": "Co", "share_of_atoms": 0.167}], "energy_above_that_mixture_meV_per_atom": 95}, "notes_on_the_results": {"notes": ["The crystal's relaxation began in space group C2/m with 12 atoms in the primitive cell, and didn't keep that symmetry.", "Through its 7 As, each Sr shares faces with 3 Sr, edges with 4 Sr and 8 Co, and corners with 20 Co. Through its 3 to 4 As, each Co shares a face with 0 to 1 Co, edges with 2 to 3 Sr and 1 to 5 Co, and corners with 4 to 8 Sr and 6 to 11 Co (Co–As–Co 59 to 135°).", "The formation energy is relative to fcc Sr (ferromagnetic in r²SCAN, unlike the real metal; the moments lower that metal by about 8 meV per Sr atom), ferromagnetic fcc Co (lower in r²SCAN than its usual form) and black As (not its usual form).", "Against the structure on which the magnetic orders were first compared, the lowest one's relaxation strains the crystal by up to 1.5% and shifts atoms by up to 0.18 Å."]}, "run_times": {"relaxation_and_ground_state": ["The learned potential PET-OMat, first guess at the structure, which DFT may not use (12 atoms): 12 s on 4 vCPUs (AMD EPYC).", "r²SCAN single point, 2 runs (12 atoms): 23 s (200 k-points, light settings) and 35 s (48 k-points, spin-polarised) on 4 vCPUs (Intel Xeon).", "r²SCAN single point, 56 runs (spin-polarised): from 11 s (12 atoms, 192 k-points, light settings) to 5.4 min (48 atoms, 160 k-points) on 16 vCPUs, summing to 58 min.", "r²SCAN relaxation, 10 runs: from 21 s (12 atoms, 200 k-points, 7 steps) to 3.1 min (24 atoms, 100 k-points, spin-polarised, 8 steps) on 16 vCPUs, summing to 21 min.", "r²SCAN single point, 2 runs (12 atoms, 200 k-points, spin-polarised, light settings): 4.0 to 6.5 min each on 16 vCPUs (Intel Xeon).", "r²SCAN single point with band energies (48 atoms, 160 k-points, bands at 189 k-points, spin-polarised): 9.0 min on 16 vCPUs (Intel Xeon).", "Together these used 26 vCPU-hours."]}}